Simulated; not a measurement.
{"formula": "Rb2Te5", "space_group": "C2/m", "property": "electric field gradients and quadrupole couplings", "method": {"name": "r²SCAN+rVV10", "program": "dft", "known_error": "In our tests on 74 crystals, 83 quadrupole couplings of various elements lay typically 10% from the measured ones, and within 25% four times in five, though small ones can be far off."}, "notes": ["The gradients are for atoms at rest. Vzz is the tensor's principal value of largest size. A coupling is the size of eQVzz/h, for the isotope's tabulated quadrupole moment Q (Stone, IAEA, INDC(NDS)-0833, 2021). A site's number counts its element's sites in the structure's order.", "Spin–orbit coupling is left out, which can move the gradients at and beside Te. In our tests it moved some heavy elements' by next to nothing, and Bi's in Bi₂Se₃ by over half."], "caution": "Some of these results are doubtful; see the notes after them.", "structure": {"cell": {"a": 11.613, "b": 9.101, "c": 5.776, "beta": 116.96}, "sites": [["Rb", "4i", 0.3169, 0, 0.6438], ["Te", "2a", 0, 0, 0], ["Te", "8j", 0.093, 0.2415, 0.7596]], "relaxed_in": "r²SCAN+rVV10", "starting_structure": "a calculated one from the Materials Project"}, "values": {"sites": {"Rb": {"Vzz_1e21_V_per_m2": -2.07, "asymmetry": 0.33, "Vzz_axis": "along a", "isotope": "87Rb", "quadrupole_coupling_size_MHz": 6.67, "highest_NQR_line_MHz": 3.39}, "Te1": {"Vzz_1e21_V_per_m2": -91.4, "asymmetry": 0.04}, "Te2": {"Vzz_1e21_V_per_m2": 62.3, "asymmetry": 0.94}}}, "ground_state": {"method": "r²SCAN+rVV10", "program": "dft", "energy_above_hull_meV_per_atom": 0, "magnetic_order": "none"}, "notes_on_the_results": {"notes": ["Where the asymmetry is near 1, Vzz's sign and axis say little.", "The remaining notes are on the crystal's structure and ground state.", "In r²SCAN+rVV10, a gap as narrow as this crystal's is often half the real one, or less."]}, "run_times": {"this_property": ["r²SCAN+rVV10 single point with electric field gradients (7 atoms, 147 k-points): 20 s on 4 vCPUs (AMD EPYC)."]}}